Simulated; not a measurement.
{"formula": "Ca3Au2Ge3", "space_group": "Cmcm", "property": "optical response and colour of a metal", "method": {"name": "r²SCAN", "program": "dft", "known_error": "In our tests on 21 metals, its reflectance near 633 nm missed the measured one by 4 percentage points in the median, but by 19 to 28 in copper, TiN and AuAl₂, and in an earlier test by 38 in VN."}, "notes": ["The spectrum is that of independent particles, without local fields or spin–orbit coupling. The free electrons' damping isn't calculated, but taken as 0.1 eV. The transitions between bands are smeared by 0.1 eV, and their lifetimes, which would smooth peaks and dips, are left out.", "A reflectance is a flat surface's at normal incidence, and the colour is that of its mirror reflection in daylight. They and ε are means over polarisations. The film is free-standing and has that mean ε, and the sunlight is AM1.5G. The sphere is far smaller than the wavelength, and a value for a range is a mean over photon energy.", "r²SCAN puts the filled d bands of Au too high, so any transitions from them begin too low, in a true metal by some tenths of an eV.", "The lowest plasmon is taken as the first energy at which ε₁ rises through zero with an ε₂ under 2, or under 5 if that zero is sharp. The strongest peak of energy loss can lie far higher. Over 8 eV ε₁ often grazes zero, so the plasmon can be many eV wide, and another zero could have counted. Its energy hasn't been tested against measurement."], "structure": {"cell": {"a": 4.447, "b": 10.701, "c": 14.859}, "sites": [["Ca", "4c", 0, 0.1225, 0.25], ["Ca", "8f", 0, 0.3978, 0.1097], ["Au", "8f", 0, 0.3107, 0.6041], ["Ge", "4c", 0, 0.8297, 0.25], ["Ge", "8f", 0, 0.1061, 0.0357]], "relaxed_in": "r²SCAN", "starting_structure": "a calculated one from the Alexandria database"}, "values": {"unscreened_plasma_energy_of_free_electrons_eV": 3.32, "least_unscreened_plasma_energy_over_polarisations_eV": 2.56, "polarisation_of_plasmon_and_onset": "along a", "lowest_plasmon_eV": 13.18, "interband_onset_eV": null, "reflectance_percent": {"450 nm": 49, "550 nm": 47, "633 nm": 43, "650 nm": 44}, "permittivity_at_633_nm": {"ε1": 8.4, "ε2": 15}, "interband_ε2": {"0.5 eV": 27, "0.75 eV": 21, "1 eV": 15, "1.25 eV": 13, "1.5 eV": 12, "2 eV": 15, "3 eV": 14, "5 eV": 5.9}, "colour_CIELAB": {"L*": 74, "a*": -3, "b*": -3, "C*": 4}, "sunlight_absorbed_by_an_opaque_piece_percent": 52, "daylight_through_a_10_nm_film_percent": 25, "width_of_hyperbolic_range_eV": 0.0, "absorption_of_a_small_sphere_in_water_um2_per_um3": {"400 to 700 nm": 14, "700 to 1350 nm": 7.2}, "mean_interband_ε2_from_800_to_2500_nm": 17}, "ground_state": {"method": "r²SCAN", "program": "dft", "energy_above_hull_meV_per_atom": 30, "magnetic_order": "none"}, "notes_on_the_results": {"notes": ["The free electrons' plasma energy is 3.32 eV (4.2 along a, 3.0 along b and 2.6 along c). The plasmon is given for light polarised along a, where the crystal conducts best. That polarisation's ε₁ first rises through zero at 1.16 eV, but with an ε₂ of 10 that is too damped to count as a plasmon. The lowest zero that is sharp, or has little loss, is the plasmon at 13.18 eV.", "Up to 8 eV, the mean ε₂ of the transitions between bands has a local peak of 19 at 2.4 eV. For light polarised along a, the ε₂ of the transitions between bands is already over 1 at 0.3 eV, the lowest energy that is looked at, so no onset is given. A clear window, in which it stays under 1 just above the plasmon, is looked for only where the plasmon lies under 5 eV.", "At 633 nm, by axis, ε is 6.3 + 11i along a, 4.9 + 15i along b and 14 + 19i along c. Depending on the polarisation, it reflects 37% along a, 45% along b and 48% along c, a contrast of 11 points.", "The absorption of a small sphere of it in water has no strong, clear peak between 0.5 and 5 eV, but rises to 77 μm² per μm³ by 5 eV. The sphere's plasmon needs ε₁ near −3.5 and a small ε₂.", "From 2.48 eV to 3.78 eV, ε₁ is negative for one polarisation and positive for another, and that is the widest of several such stretches. But to count as hyperbolic it has to be larger in size than ε₂ in both, and no such range is 0.05 eV wide. Within that stretch it comes nearest at 2.91 eV, where ε is 3.2 + 15i along a, −3.5 + 16i along b and −2.0 + 15i along c."]}, "run_times": {"this_property": ["r²SCAN single point with independent-particle optics (16 atoms, 160 k-points, 40-point k-mesh for the optics, 242 bands, k·p interpolation between the k-points): 2.6 min on 4 vCPUs (AMD EPYC)."]}}